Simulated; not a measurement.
{"formula": "Ni3Pt4Ga", "space_group": "I4/mmm", "property": "relaxed structure and formation energy", "method": {"name": "r²SCAN", "program": "our DFT code", "known_error": "On magnetic metals in our tests, it missed measured formation enthalpies by 0.08 eV per atom and volumes by 2% on average. Its competing phases and elements may have used any of our builds. Put on one zero, their energies agreed within 0.13 meV per atom in nine of ten, but about one magnetic run in fifty ended in another state."}, "notes": ["A learned potential took the relaxation's first steps, and DFT finished it. No distortion of lower symmetry was looked for, except any that an order of spins or orbitals brings, so the crystal may be unstable against one.", "The values with spin–orbit coupling rest on a further run, with no atom moved and the spins started along c. All the others leave it out. In our tests on six compounds, our DFT code and VASP differed by 0.01 eV per atom on average in the coupling's effect on the formation energy.", "The hull is built from a list of measured and predicted phases of these elements, in the same method. Most of those were relaxed by a learned potential and then loosely by DFT, which in a few left the potential's cell as it was.", "In our tests the cohesive energies of 22 transition metals missed by 0.4 eV per atom on average, and a compound carries its elements' errors in proportion.", "The states at the Fermi level are averaged over about 0.1 eV.", "A label such as Ni1 counts that element's sites, in the structure's order.", "The formation energy is relative to ferromagnetic fcc Ni, fcc Pt and α-Ga.", "Our list of phases has no other structure of this formula, so none was compared.", "r²SCAN can give a metal moments that are too large, or that the real one lacks, and can choose the wrong order."], "structure": {"cell": {"a": 3.882, "c": 14.263}, "sites": [["Ni", "2a", 0, 0, 0], ["Ni", "4e", 0, 0, 0.2491], ["Pt", "8g", 0, 0.5, 0.1264], ["Ga", "2b", 0, 0, 0.5]], "relaxed_in": "r²SCAN", "before_relaxation": {"source": "a calculated one from the Alexandria database", "space_group": "I4/mmm", "cell": {"a": 3.913, "c": 14.416}, "sites": [["Ni", "2a", 0, 0, 0], ["Ni", "4e", 0, 0, 0.2488], ["Pt", "8g", 0, 0.5, 0.126], ["Ga", "2b", 0, 0, 0.5]]}}, "values": {"formation_energy_eV_per_atom": -0.295, "energy_above_hull_meV_per_atom": 5, "cohesive_energy_eV_per_atom": 5.23, "band_gap_eV": 0.0, "states_at_fermi_level_per_eV_per_atom": 0.73, "unenhanced_sommerfeld_coefficient_mJ_per_K2_per_mol_of_atoms": 1.73, "density_g_per_cm3": 15.85, "volume_Å3_per_atom": 13.44, "magnetic_order": "ferromagnetic", "kind_of_order_is_decided_in_this_method": true, "net_moment_μB_per_formula_unit": 3.4, "formation_energy_with_spin_orbit_eV_per_atom": -0.279, "band_gap_with_spin_orbit_eV": 0.0, "states_at_fermi_level_with_spin_orbit_per_eV_per_atom": 0.79, "dimensions_of_bonding": 3, "is_polar": false, "nearest_neighbours_Å": {"Ni–Pt": 2.61, "Pt–Ga": 2.65}, "neighbours": {"Ni1": "8 Pt at 2.65 Å and 4 Ga at 2.75 Å [cuboctahedron]", "Ni2": "8 Pt (4 at 2.61 and 4 at 2.63 Å) and 4 Ni at 2.75 Å [cuboctahedron]", "Pt": "6 Ni (2 at 2.61, 2 at 2.63 and 2 at 2.65 Å), 2 Ga at 2.65 Å and 4 Pt at 2.75 Å [cuboctahedron]", "Ga": "8 Pt at 2.65 Å and 4 Ni at 2.75 Å [cuboctahedron]"}, "shortest_distances_of_other_pairs_Å": {"Ga–Ga": 3.88}, "lowest_mixture_of_other_formulas": [{"formula": "NiPt", "space_group": "P4/mmm", "share_of_atoms": 0.5, "formation_energy_eV_per_atom": -0.132, "structure_is_from": "the Materials Project"}, {"formula": "Pt2NiGa", "space_group": "P4/mmm", "share_of_atoms": 0.5, "formation_energy_eV_per_atom": -0.468, "structure_is_from": "OQMD"}], "energy_above_that_mixture_meV_per_atom": 5}, "notes_on_the_results": {"notes": ["The relaxed crystal is itself among the listed phases, one from Alexandria."]}, "run_times": {"relaxation_and_ground_state": ["The learned potential PET-OMat, first guess at the structure, which DFT may not use (8 atoms): 8 s on 4 vCPUs (AMD EPYC).", "Our DFT code, r²SCAN single point, 11 runs: from 9 s (8 atoms, 400 k-points, light settings) to 30 s (8 atoms, 800 k-points, spin-polarised) on 4 vCPUs (AMD EPYC), summing to 3.4 min.", "Our DFT code, r²SCAN single point, 6 runs (16 atoms, spin-polarised): from 14 s (200 k-points, light settings) to 56 s (480 k-points) on 16 vCPUs (AMD EPYC), summing to 2.7 min.", "Our DFT code, r²SCAN relaxation, 2 runs (spin-polarised, 5 steps): 10 s (8 atoms, 400 k-points) and 28 s (16 atoms, 200 k-points) on 16 vCPUs (AMD EPYC).", "Our DFT code, r²SCAN single point with band energies (8 atoms, 800 k-points, bands at 184 k-points, spin-polarised): 16 s on 16 vCPUs (AMD EPYC).", "Our DFT code, r²SCAN single point with density of states (8 atoms, 243 k-points, 1,944-point k-mesh for the density of states, spin-polarised): 11 s on 16 vCPUs (AMD EPYC).", "Our DFT code, r²SCAN+SOC single point with density of states (8 atoms, 243 k-points, 1,944-point k-mesh for the density of states): 27 s on 16 vCPUs (AMD EPYC).", "Together these used 82 vCPU-minutes."]}}